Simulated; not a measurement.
{"title": "H₂O replacing CH₃ on (*O)₃Si(CH₃), on amorphous SiO₂ with 4.1 Si–CH₃ per nm², at site 3", "sort": "exchange of an end group", "process": "chemical etching, by neutral molecules or atoms in a vacuum, with no ions, light or solvent", "equation": "(*O)₃Si(CH₃) + H₂O(g) → (*O)₃Si(OH) + CH₄(g)", "notation": "A star marks an atom that is bound to the rest of the solid, a dot a dangling bond, and (g) one molecule or atom in the gas.", "surface": "amorphous SiO₂ with 4.1 Si–CH₃ per nm². The values are those of this slab's site 3 alone, and a glass's other sites can differ widely, even with the same formula.", "molecules": ["H₂O, water"], "series": [{"series": "A molecule breaks one of a surface atom's bonds (the proton's relay: none; the surface: amorphous SiO₂ with 4.1 Si–CH₃ per nm²; the site: 3; the bond: to CH₃; the atom's end groups: (CH₃); the atom's bonds to the solid: 3)", "what_changes": "the etchant", "here": "H₂O"}, {"series": "A molecule breaks one of a surface atom's bonds (the etchant: H₂O; the proton's relay: none; the atom's end groups: (CH₃); the atom's bonds to the solid: 3; the kind of bond: an end group's)", "what_changes": "the surface and its site", "here": "amorphous SiO₂ with 4.1 Si–CH₃ per nm²; site 3; (*O)₃Si(CH₃); bond to CH₃"}], "method": {"slab": "The slab was cut from a glass that the learned potential PET-MAD-S 1.6 quenched from the melt, and that r²SCAN+rVV10 relaxed to zero stress. Its lower part is held, and the cut bonds there are capped with H or OH. That potential chose which silanols to condense, and annealed the top, and r²SCAN+rVV10 then chose among several forms. CH₃ took the place of every silanol's OH, and one Si bears two. For this record DFT relaxed all but the 34 held atoms of the slab's 113 (Si₂₉C₆H₂₄O₅₄), in a periodic cell of 12.05 by 12.04 Å at 91° (1.45 nm²) that is 25 Å high. The cell's sides and the held atoms' places were set beforehand, with our DFT code, another plane-wave PAW code.", "dft": "Plane-wave PAW DFT in VASP 6.6.1, with a cutoff of 500 eV, the Γ point alone, Gaussian smearing of 0.01 eV and a dipole correction. Each gas is one molecule in a box, at the same cutoff. The PAW datasets are VASP's C_GW_new, H_GW, O_GW_new and Si, whose projectors are applied in real space on slabs. Structures were converged on r²SCAN+rVV10's own forces, to 0.03 eV/Å unless a doubt says otherwise, by our optimiser, in which a learned potential only chooses the next point. A few later relaxations took BFGS steps instead. Each energy is then a single point from a fresh start, with its total moment held at a whole number. Where a closed shell on a slab had orbitals that polarise easily, or a narrow gap, a start with opposed moments was tried too, and a triplet if that won, if the gap was narrow or, in r²SCAN+rVV10, if one atom had filled and empty levels close together. A molecule with a small gap was tried at other total moments. Other methods began from r²SCAN+rVV10's moments, and on a slab kept an open shell's total. The lowest state is given, and that search can miss a lower one. The values in HSE06-D3(BJ), rev-vdW-DF2 and RPBE are such single points on r²SCAN+rVV10's structures, and not those methods' own minima or saddles. RPBE has no dispersion term, so can put a state that dispersion binds, as it does a large adsorbed molecule, far too high. Short launches in RPBE start each run, seed its spins, and print the charges of r²SCAN+rVV10's orbitals, which they then hold still. Their energies and forces, of which VASP can warn, aren't used. HSE06's exact exchange is on VASP's coarser grid (PRECFOCK = Fast), which by an estimate puts about 1% of such cases off by 0.02 to 0.05 eV, or over 10% of a small value.", "search": "Paths were searched with the potential PET-MAD (PET-MAD-S 1.6, learned from r²SCAN without spin), with D3(BJ) added. From 1 choice of reacting atoms it relaxed 112 poses with the bonds half made, tried to climb from 16 of them to saddles, and drove the bonds from 10 other starts, and found 23 paths, repeats included. 3 of the lowest paths were then tried in DFT. The record gives one that runs downhill from the gas if there is one, and otherwise the lowest, preferring those without side reactions. Each saddle has a negative curvature in DFT, and was followed down on both sides. A lower path, or another reaction altogether, may exist. Any barrier between the gas and the path's start wasn't searched for in DFT. Beside those counts, a second search from 38 new starts, with another learned potential, offered DFT no further path. The lowest product was also sought by a second search, from new starts. DFT also relaxed an adsorbed form that an earlier search had met on this surface, for this step or another. That gave the adsorbed complex.", "clusters": "A value “on a cluster” is the slab's in HSE06-D3(BJ), plus the named method's less HSE06-D3(BJ)'s on CH8O4Si, which is cut from each structure around the reacting atoms, with H on its 3 cut bonds. A gas is its own cluster. Those runs are PySCF's, all-electron and scalar-relativistic (X2C), with density fitting and no counterpoise correction. The functionals are in x2c-TZVPPall with added diffuse functions, and the VV10 and rVV10 terms are evaluated on densities that were converged without them. CCSD(T) is on restricted Hartree–Fock orbitals in x2c-TZVPPall, with a frozen core, and without the empty natural orbitals that MP2 and HSE06 hardly fill. MP2 adds those orbitals and the step to x2c-QZVPPall with diffuse functions, without extrapolating. Whatever the cluster leaves out, such as most of a molecule's binding by dispersion, stays the hybrid's. As a test of the cut, the change from r²SCAN+rVV10 to HSE06-D3(BJ) in the reaction energy differs by 0.02 eV between cluster and slab, or 2% of that value. In six steps of deposition, ωB97M-V's values on a cluster lay a mean 0.07 eV (6%) from its values on the whole slab in our DFT code, mostly binding more, and 0.19 eV (25%) for one adsorption.", "zero_point_terms": "They are harmonic, from the vibrations of 11 atoms at and around the reacting bonds, with all the others held. DFT's are from central differences of 0.03 Å, which soften the turning of an X–H, so that a free H₂'s or HF's reads up to about 200i cm⁻¹. "}, "known_errors": ["Where 17 saddles from the same search were set against experiments, mostly for small molecules on silicon and metals, r²SCAN+rVV10's energy from the gas was off by 0.38 eV on average (70% of their mean size), and too low in 16. Against seven measured activation energies of eliminations from silanes, halodisilanes and germanes in the gas, r²SCAN+rVV10 with zero-point terms was off by 0.18 eV on average (8%), and missed our mark on the changes between like reactions (0.28 eV off, or about 100% of their mean size). On those molecules ωB97M-V (7%) and CCSD(T) (5%) met our marks. The highest step of one atom's removal didn't predict the measured activation energies of eight whole etches of Si and SiO₂, and missed our mark. Three of those, all by halogens or their atoms, had a stage for which no path to a stable product was found, and the other five were off by 0.8 eV on average (about 80%). These checks, and any counts of repeated searches, are from calculations in our DFT code, another code. The quickest 26 of 28 steps that were searched afresh in both codes had the same sort of outcome, though in one a search found only a part of the path. Their r²SCAN+rVV10 barriers and other energies differed by a mean 0.018 eV (under 2%), and by at most 0.05 eV but for two reaction energies (0.13 and 0.28 eV), whose searches probably found different products. The other 2 weren't compared.", "In a random 44 steps with a whole barrier, a harder search from another seed moved that by a mean 0.04 eV (3%), and lowered no highest saddle by over 0.05 eV, but in two it found only a barrier 0.3 or 0.5 eV (5 or 48%) higher. Of eight with a partial or stray path, it lowered one by 1.05 eV (75% of those barriers' mean). Of 11 with no barrier, it gave a saddle in one. ", "Energies are electronic ones, extrapolated to no smearing, with no zero-point, thermal or entropy terms and no spin–orbit coupling. They hold for this slab and coverage, and the slab's size wasn't varied for this case."], "doubts": ["This is one patch of 1.5 nm² of one glass, whose sites differ from each other and from other patches'. It has strained small rings, and hollows about 5 Å deep. Its CH₃ are crowded, so taking one off can also release strain."], "reacting_bonds": {"mechanism_searched": "The reacting Si atom gains OH, and the C atom from which it parts gains H.", "site_and_mechanism": "directly", "bonds_to_form": ["Si74–O114", "C94–H115"], "bonds_to_break": ["O114–H115", "Si74–C94"]}, "outcome": "One saddle was found on the path.", "values": [{"quantity": "barrier", "definition": "The energy of the saddle less that of the adsorbed complex. The path itself starts 0.04 eV above the latter, and no barrier between those two was calculated.", "eV": {"r²SCAN+rVV10": 2.2, "CCSD(T) on a cluster": null, "HSE06-D3(BJ)": 2.3, "rev-vdW-DF2": 2.15, "RPBE": 2.15, "ωB97M-V on a cluster": null}, "agreement": "The slab's 3 methods with dispersion span 0.15 eV, or 7% of r²SCAN+rVV10's value.", "zero_point_term_to_add_eV": {"r²SCAN+rVV10": -0.09}}, {"quantity": "saddle's energy from the gas", "definition": "The energy of the saddle less that of the reactants apart. It's negative where the saddle lies below the gas's level.", "eV": {"r²SCAN+rVV10": 1.76, "CCSD(T) on a cluster": 2.07, "HSE06-D3(BJ)": 1.89, "rev-vdW-DF2": 1.74, "RPBE": 2.14, "ωB97M-V on a cluster": 1.95}, "agreement": "The slab's 3 methods with dispersion agree on the sign, and span 0.15 eV, or 9% of r²SCAN+rVV10's value. RPBE, without dispersion, has the same sign as r²SCAN+rVV10.", "zero_point_term_to_add_eV": {"r²SCAN+rVV10": -0.03}}, {"quantity": "reverse barrier", "definition": "The energy of the saddle less that of the path's end.", "eV": {"r²SCAN+rVV10": 3.13, "CCSD(T) on a cluster": 3.42, "HSE06-D3(BJ)": 3.16, "rev-vdW-DF2": 2.99, "RPBE": 3.27, "ωB97M-V on a cluster": 3.27}, "agreement": "The slab's 3 methods with dispersion span 0.17 eV, or 5% of r²SCAN+rVV10's value.", "zero_point_term_to_add_eV": {"r²SCAN+rVV10": -0.06}}, {"quantity": "adsorption energy", "definition": "The energy of the adsorbed complex less that of the reactants apart. It's negative where the gas binds, before it reacts. Only places near the reacting sites were searched.", "eV": {"r²SCAN+rVV10": -0.44, "CCSD(T) on a cluster": null, "HSE06-D3(BJ)": -0.41, "rev-vdW-DF2": -0.41, "RPBE": -0.01, "ωB97M-V on a cluster": null}, "agreement": "The slab's 3 methods with dispersion agree on the sign, and span 0.03 eV, or 7% of r²SCAN+rVV10's value.", "zero_point_term_to_add_eV": {"r²SCAN+rVV10": 0.06}}, {"quantity": "reaction energy", "definition": "The energy of the products apart less that of the reactants apart. It's negative where the step releases energy. The surface after was relaxed from this path's end, and may not be in its lowest form.", "eV": {"r²SCAN+rVV10": -1.25, "CCSD(T) on a cluster": -1.22, "HSE06-D3(BJ)": -1.13, "rev-vdW-DF2": -1.13, "RPBE": -1.19, "ωB97M-V on a cluster": -1.18}, "agreement": "The slab's 3 methods with dispersion agree on the sign, and span 0.12 eV, or 10% of r²SCAN+rVV10's value. RPBE, without dispersion, has the same sign as r²SCAN+rVV10.", "zero_point_term_to_add_eV": {"r²SCAN+rVV10": 0.01}}, {"quantity": "reaction energy before anything leaves", "definition": "The energy of the path's end less that of the reactants apart.", "eV": {"r²SCAN+rVV10": -1.37, "CCSD(T) on a cluster": -1.35, "HSE06-D3(BJ)": -1.27, "rev-vdW-DF2": -1.25, "RPBE": -1.13, "ωB97M-V on a cluster": -1.31}, "agreement": "The slab's 3 methods with dispersion agree on the sign, and span 0.12 eV, or 9% of r²SCAN+rVV10's value. RPBE, without dispersion, has the same sign as r²SCAN+rVV10.", "zero_point_term_to_add_eV": {"r²SCAN+rVV10": 0.03}}, {"quantity": "desorption energy of what leaves", "definition": "The energy of the products apart less that of the path's end. It includes the surface's relaxation afterwards, and no barrier to it was searched for.", "eV": {"r²SCAN+rVV10": 0.12, "CCSD(T) on a cluster": 0.13, "HSE06-D3(BJ)": 0.13, "rev-vdW-DF2": 0.11, "RPBE": -0.06, "ωB97M-V on a cluster": 0.13}, "agreement": "The slab's 3 methods with dispersion agree on the sign, and span 0.02 eV, or 17% of r²SCAN+rVV10's value. RPBE, without dispersion, has the opposite sign to r²SCAN+rVV10.", "zero_point_term_to_add_eV": {"r²SCAN+rVV10": -0.02}}], "rate_constants": {"about": "log₁₀ of rates in s⁻¹ over one saddle at one site, by harmonic transition-state theory. Each takes its method's energies, and r²SCAN+rVV10's quantum vibrations of the atoms that the zero-point terms cover, with those under 50 cm⁻¹ raised to that. The spread is that of the methods with dispersion. It isn't the whole error, since tunnelling, other paths, anharmonic motion and the other atoms' entropy are left out. None is given where a barrier is too low for the theory, or from a molecule that the method binds by under 3kT. They haven't been checked against measurements, and aren't rates of growth or etching.", "tables": [{"of": "From the gas over the saddle. It's for a free site and an ideal gas at 1 Torr, and holds while adsorbed molecules mostly desorb again. None is given where they would mostly fill the site.", "rates": [{"celsius": 25, "log10_per_second": {"r²SCAN+rVV10": -26.9, "CCSD(T) on a cluster": -32.2, "HSE06-D3(BJ)": -29.2, "rev-vdW-DF2": -26.6, "RPBE": -33.3, "ωB97M-V on a cluster": -30.2}, "spread_in_decades": 5.6}, {"celsius": 250, "log10_per_second": {"r²SCAN+rVV10": -14.5, "CCSD(T) on a cluster": -17.5, "HSE06-D3(BJ)": -15.8, "rev-vdW-DF2": -14.4, "RPBE": -18.2, "ωB97M-V on a cluster": -16.4}, "spread_in_decades": 3.1}, {"celsius": 600, "log10_per_second": {"r²SCAN+rVV10": -7.8, "CCSD(T) on a cluster": -9.6, "HSE06-D3(BJ)": -8.5, "rev-vdW-DF2": -7.7, "RPBE": -9.9, "ωB97M-V on a cluster": -8.9}, "spread_in_decades": 1.9}]}, {"of": "From the adsorbed complex over the saddle. The molecule can desorb instead, so this doesn't rank gases by how readily they react.", "rates": [{"celsius": 25, "log10_per_second": {"r²SCAN+rVV10": -24.1, "HSE06-D3(BJ)": -25.9, "rev-vdW-DF2": -23.4, "RPBE": null}, "spread_in_decades": 2.5}, {"celsius": 250, "log10_per_second": {"r²SCAN+rVV10": -9.0, "HSE06-D3(BJ)": -10.1, "rev-vdW-DF2": -8.6, "RPBE": null}, "spread_in_decades": 1.5}, {"celsius": 600, "log10_per_second": {"r²SCAN+rVV10": -1.0, "HSE06-D3(BJ)": -1.6, "rev-vdW-DF2": -0.8, "RPBE": null}, "spread_in_decades": 0.8}]}, {"of": "Backwards from the path's end over the saddle. The molecule can desorb instead, so this doesn't rank gases by how readily they react.", "rates": [{"celsius": 25, "log10_per_second": {"r²SCAN+rVV10": -41.9, "CCSD(T) on a cluster": -46.7, "HSE06-D3(BJ)": -42.4, "rev-vdW-DF2": -39.5, "RPBE": null, "ωB97M-V on a cluster": -44.2}, "spread_in_decades": 7.2}]}]}, "notes": ["A separate search over sites and conformers found no product of this equation alone that lies more than 0.05 eV below this path's.", "CCSD(T) on a cluster gave no energy for the adsorbed complex. That calculation wasn't run.", "ωB97M-V on a cluster gave no energy for the adsorbed complex. That calculation wasn't run."], "states": {"about": "All of these are r²SCAN+rVV10's, unless a key names another method. An atom's number is its place in the cell, and a bonded neighbour is any atom within about 1.3 times the sum of the covalent radii, which at a saddle can be a mere contact. Energies count from the surface before the step, with any arriving gas far away. An imaginary wavenumber is from DFT's curvature along a direction that the optimiser's model gave, so its size is roughly a lower limit. Stiff vibrations are the harmonic ones above 1300 cm⁻¹, of the atoms around the reacting bonds alone. A slab's gap and edges are those of the whole thin slab at its k-points, surface states and underside included, so they aren't the material's own. Where a molecule has no bound empty level, its LUMO is a state of its box. The dipole is the whole cell's, and is positive where its positive end is on top. Bader's charges are from VASP's smooth valence density, in basins that critic2 found, and in tests lay up to 0.23 e from those of our DFT code (about 6% of Si's, and 10% of H's). ", "in_order": [{"state": "the surface before the step", "is": "a minimum", "lengths_Å": {"Si74–C94": 1.84}, "stiff_vibrations_per_cm": [1444, 1447, 3038, 3106, 3180], "bonded_neighbours_Å": {"Si74": "O77 1.61, O78 1.64, O63 1.66, C94 1.84", "C94": "H95 1.09, H96 1.09, H97 1.09, Si74 1.84"}, "bader_charges_e": {"Si74": 3.13, "C94": -0.75}, "gap_eV": {"r²SCAN+rVV10": 6.14, "HSE06-D3(BJ)": 6.96}, "band_edges_from_the_vacuum_eV": {"r²SCAN+rVV10": {"highest_filled": -7.25, "lowest_empty": -1.11}, "HSE06-D3(BJ)": {"highest_filled": -7.94, "lowest_empty": -0.98}}, "dipole_e_Å": 0.11}, {"state": "the arriving gas", "is": "a molecule of H₂O", "lengths_Å": {"O114–H115": 0.96}, "stiff_vibrations_per_cm": [1629, 3778, 3882], "bonded_neighbours_Å": {"O114": "H115 0.96, H116 0.96", "H115": "O114 0.96"}, "bader_charges_e": {"O114": -1.25, "H115": 0.62}, "homo_lumo_gap_eV": {"r²SCAN+rVV10": 7.19, "HSE06-D3(BJ)": 7.95}}, {"state": "the adsorbed complex", "is": "a minimum off the path, the lowest that was found with the gas whole, which may lie at another site", "energy_eV": -0.44, "lengths_Å": {"O114–H115": 0.97, "H115–O63": 2.09, "H116–O38": 2.13}, "stiff_vibrations_per_cm": [1442, 1445, 1621, 3036, 3105, 3178, 3704, 3795], "bonded_neighbours_Å": {"O38": "Si34 1.64, Si45 1.65", "O63": "Si48 1.63, Si74 1.67", "O114": "H115 0.97, H116 0.97", "H115": "O114 0.97", "H116": "O114 0.97"}, "bader_charges_e": {"O38": -1.62, "O63": -1.63, "O114": -1.28, "H115": 0.63, "H116": 0.64, "sum over the atoms from the gas": -0.01}, "gap_eV": {"r²SCAN+rVV10": 5.62, "HSE06-D3(BJ)": 6.78}, "dipole_e_Å": -0.02}, {"state": "the path's start", "is": "a minimum", "energy_eV": -0.39, "lengths_Å": {"Si74–O114": 3.64, "C94–H115": 3.34, "O114–H115": 0.97, "Si74–C94": 1.83}}, {"state": "the saddle", "is": "a saddle", "energy_eV": 1.76, "lengths_Å": {"Si74–O114": 1.83, "C94–H115": 1.42, "O114–H115": 1.17, "Si74–C94": 2.19}, "angles_deg": {"H115–O114–Si74": 74, "C94–Si74–O114": 76, "O114–H115–C94": 148, "Si74–C94–H115": 58}, "imaginary_wavenumber_per_cm": 1168, "stiff_vibrations_per_cm": [1320, 1422, 1434, 1878, 2960, 3104, 3169, 3722], "bonded_neighbours_Å": {"Si74": "O77 1.62, O78 1.66, O63 1.69, O114 1.83, H115 1.88, C94 2.19", "C94": "H95 1.09, H97 1.09, H96 1.11, Si74 2.19", "O114": "H116 0.97, H115 1.17, Si74 1.83", "H115": "O114 1.17, Si74 1.88"}, "bader_charges_e": {"Si74": 3.17, "C94": -0.58, "O114": -1.37, "H115": 0.53}, "gap_eV": {"r²SCAN+rVV10": 5.85, "HSE06-D3(BJ)": 6.55}, "dipole_e_Å": 0.31}, {"state": "the path's end", "is": "a minimum", "energy_eV": -1.37, "lengths_Å": {"Si74–O114": 1.62, "C94–H115": 1.09, "O114–H115": 3.25, "Si74–C94": 3.96}, "bonded_neighbours_Å": {"Si74": "O77 1.61, O114 1.62, O78 1.63, O63 1.65", "C94": "H96 1.09, H97 1.09, H95 1.09, H115 1.09", "O114": "H116 0.96, Si74 1.62", "H115": "C94 1.09"}, "bader_charges_e": {"Si74": 3.24, "C94": 0.08, "O114": -1.47, "H115": -0.04}, "gap_eV": {"r²SCAN+rVV10": 5.98, "HSE06-D3(BJ)": 6.78}, "dipole_e_Å": 0.14}, {"state": "the surface after the step", "is": "a minimum", "lengths_Å": {"Si74–O114": 1.62}, "stiff_vibrations_per_cm": [3846], "bonded_neighbours_Å": {"Si74": "O77 1.61, O114 1.62, O78 1.63, O63 1.65", "O114": "H116 0.96, Si74 1.62"}, "bader_charges_e": {"Si74": 3.24, "O114": -1.45}, "gap_eV": {"r²SCAN+rVV10": 5.99, "HSE06-D3(BJ)": 6.79}, "band_edges_from_the_vacuum_eV": {"r²SCAN+rVV10": {"highest_filled": -7.1, "lowest_empty": -1.11}, "HSE06-D3(BJ)": {"highest_filled": -7.79, "lowest_empty": -1.0}}, "dipole_e_Å": 0.12}, {"state": "the leaving gas", "is": "a molecule of CH₄", "lengths_Å": {"C94–H115": 1.09}, "bonded_neighbours_Å": {"C94": "H97 1.09, H96 1.09, H115 1.09, H95 1.09", "H115": "C94 1.09"}, "bader_charges_e": {"C94": 0.1, "H115": -0.04}, "homo_lumo_gap_eV": {"r²SCAN+rVV10": 9.67, "HSE06-D3(BJ)": 10.15}}]}, "structures": {"about": "Positions in Å of the reacting groups and the atoms that hold them, with the vacuum along +z. The minima and saddles are r²SCAN+rVV10's. The slab is periodic in its plane, so two bonded atoms may be printed a cell apart.", "the path's start": "O63 7.04 2.73 13.52; Si74 7.32 1.83 14.88; O77 6.17 0.68 14.90; O78 8.72 0.97 14.84; C94 7.06 2.77 16.44; H95 7.74 3.58 16.64; H96 6.04 3.16 16.42; H97 7.12 2.05 17.26; O114 3.74 2.47 14.97; H115 4.31 1.69 14.89; H116 3.32 2.56 14.11", "the saddle": "O63 7.02 2.63 13.48; Si74 7.30 1.88 14.97; O77 6.15 0.74 15.06; O78 8.69 1.02 14.68; C94 7.89 1.80 17.08; H95 8.92 2.15 17.12; H96 7.41 2.15 18.02; H97 7.87 0.71 17.14; O114 6.39 3.26 15.74; H115 6.86 2.66 16.63; H116 5.45 3.27 15.52", "the path's end": "O63 7.05 2.70 13.50; Si74 7.36 1.81 14.85; O77 6.23 0.69 15.02; O78 8.76 0.97 14.81; C94 8.12 0.19 18.38; H95 8.63 1.09 18.03; H96 7.92 0.27 19.45; H97 8.75 -0.68 18.19; O114 7.28 2.82 16.12; H115 7.18 0.06 17.84; H116 6.74 2.48 16.85"}, "run_times": ["search for the step's paths with the learned potential PET-MAD and D3(BJ) (116 atoms): 3,213 s on 16 vCPUs (AMD EPYC).", "starts for a second search with the learned potential PET-MAD and D3(BJ) (116 atoms): 386 s on 8 vCPUs (Intel Xeon).", "searches for saddles and their ends with a learned potential, and not DFT (116 atoms): 77 s on one shared H100.", "search for the lowest product with the learned potential PET-MAD and D3(BJ) (116 atoms): 553 s on 16 vCPUs (AMD EPYC).", "first guesses at the step's saddles with the learned potential PET-MAD and D3(BJ) (116 atoms): 732 s on 16 vCPUs (AMD EPYC).", "relaxations with a learned potential, and not DFT (111 atoms): 42 s on one shared H100.", "checks of the proposed structures with the learned potential PET-MAD and D3(BJ) (116 atoms): 66 s on 8 vCPUs (AMD EPYC).", "single points of a molecule or a capped cluster in HSE06-D3(BJ), ωB97M-V, r²SCAN+rVV10, in a triple-zeta basis, in PySCF, 6 runs (3 to 14 atoms): 12 to 81 s each on 8 vCPUs (AMD EPYC).", "CCSD(T) of a molecule or a capped cluster in a triple-zeta basis, with MP2 in a quadruple-zeta one, in PySCF, 6 runs (3 to 14 atoms): 6 to 167 s each on 8 vCPUs (AMD EPYC)."]}